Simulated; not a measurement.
{"formula": "CaLu2O4", "space_group": "Pnma", "property": "Seebeck coefficient against doping and temperature", "of": {"carriers": "electrons"}, "method": {"name": "Boltzmann equation at a constant relaxation time, on r²SCAN's bands with spin–orbit coupling", "program": "The DFT code and BoltzTraP2 26.3.1", "known_error": "In our only tests with gaps over 1 eV in r²SCAN, on three oxides and TiCoSb, whose gaps reach 2.2 eV, it fell short of all 14 measured coefficients, typically by a third. Our checks add no k-points between the lines that a note describes, so a value can occasionally be off by several times what they show, above all where many bands cross near an edge, as in a supercell."}, "notes": ["Each mass is that of one parabolic band with as many electrons and the same conductivity or Seebeck coefficient.", "The values without an axis are for grains of all orientations side by side.", "While one sign of carrier conducts, the coefficient depends on how the relaxation time changes with energy, and not on its length. The second set of values has scattering in proportion to the density of states, which in doped crystals missed measurements by more, nearly always falling short, and sometimes had the wrong sign.", "The highest power factor is sought among the dopings of 10¹⁷ to 10²¹ per cm³ that give the coefficient the carriers' own sign, and leave the Fermi level within 0.5 eV of the gap.", "Doping only moves the Fermi level in the static crystal's bands, which is crude at 10²¹ per cm³. Phonon drag and polarons are left out, and whether the crystal can be so doped or so heated isn't calculated.", "The remaining notes are on the crystal's structure and ground state.", "The gap in r²SCAN is typically 20 to 30% too narrow, by our tests."], "values": {"net_doping_per_cm3": [1e+18, 1e+19, 1e+20, 1e+21], "seebeck_coefficient_microvolt_per_K": {"300 K": [-472, -278, -109, -27], "600 K": [-564, -367, -181, -51], "900 K": [-618, -420, -228, -73]}, "seebeck_coefficient_with_scattering_by_density_of_states_microvolt_per_K": {"300 K": [-427, -234, -76, -13], "600 K": [-515, -319, -138, -23], "900 K": [-566, -369, -180, -34]}, "seebeck_coefficient_by_axis_microvolt_per_K": {"a": {"300 K": [-472, -277, -108, -23], "600 K": [-563, -366, -180, -44], "900 K": [-615, -417, -225, -64]}, "b": {"300 K": [-473, -278, -109, -29], "600 K": [-564, -367, -180, -56], "900 K": [-618, -421, -229, -81]}, "c": {"300 K": [-473, -278, -109, -25], "600 K": [-565, -368, -182, -47], "900 K": [-618, -420, -228, -67]}}, "conductivity_over_relaxation_time_1e18_per_ohm_m_s": {"300 K": [0.035, 0.34, 3.4, 29], "600 K": [0.033, 0.33, 3.3, 29], "900 K": [0.032, 0.32, 3.2, 28]}, "conductivity_over_relaxation_time_by_axis_1e18_per_ohm_m_s": {"a": {"300 K": [0.021, 0.21, 2.0, 17], "600 K": [0.02, 0.2, 2.0, 16], "900 K": [0.019, 0.19, 1.9, 15]}, "b": {"300 K": [0.05, 0.5, 4.9, 42], "600 K": [0.048, 0.48, 4.7, 42], "900 K": [0.047, 0.47, 4.6, 41]}, "c": {"300 K": [0.033, 0.33, 3.2, 29], "600 K": [0.032, 0.32, 3.2, 28], "900 K": [0.031, 0.31, 3.1, 26]}}, "fermi_level_above_the_conduction_band_bottom_eV": {"300 K": [-0.08, -0.01, 0.08, 0.39], "600 K": [-0.21, -0.09, 0.06, 0.38], "900 K": [-0.36, -0.18, 0.02, 0.37]}, "conductivity_mass_in_electron_masses": {"300 K": [0.82, 0.82, 0.84, 0.96], "600 K": [0.84, 0.84, 0.86, 0.98], "900 K": [0.87, 0.87, 0.89, 1.0]}, "seebeck_mass_in_electron_masses": {"300 K": [0.85, 0.85, 0.86, 0.89], "600 K": [0.86, 0.87, 0.87, 0.86], "900 K": [0.87, 0.87, 0.88, 0.84]}, "highest_power_factor_over_relaxation_time_1e10_W_per_m_K2_s": {"300 K": 4.1, "600 K": 11, "900 K": 20}, "doping_at_that_power_factor_per_cm3": {"300 K": 7e+19, "600 K": 2e+20, "900 K": 3e+20}, "seebeck_coefficient_at_that_power_factor_microvolt_per_K": {"300 K": -128, "600 K": -131, "900 K": -143}, "gap_of_these_bands_eV": 3.84}, "structure": {"cell": {"a": 9.692, "b": 3.285, "c": 11.549}, "sites": [["Ca", "4c", 0.2454, 0.25, 0.1489], ["Lu", "4c", 0.0769, 0.25, 0.8895], ["Lu", "4c", 0.0786, 0.25, 0.3876], ["O", "4c", 0.0781, 0.25, 0.5801], ["O", "4c", 0.2866, 0.25, 0.8185], ["O", "4c", 0.3685, 0.25, 0.5214], ["O", "4c", 0.491, 0.25, 0.2858]], "relaxed_in": "r²SCAN", "starting_structure": "a measured one from the Crystallography Open Database"}, "ground_state": {"method": "r²SCAN", "program": "dft", "energy_above_hull_meV_per_atom": 32, "magnetic_order": "none"}, "notes_on_the_results": {"notes": ["The bands have a gap of 3.84 eV, against a gap of 4.04 eV without spin–orbit coupling.", "Within 0.3 eV of their bottom, the conduction bands have minima at Γ (one valley).", "The sums count the calculated bands' states within 1.2 eV of the band edges, with BoltzTraP2's limit on the Fermi function's argument (fd._FD_XMAX) set to 60. For the second set, our script finds the mean squared velocity at each energy in bins of 0.005 meV, on up to eight randomly shifted k-meshes.", "BoltzTraP2 interpolated the bands from 423 k-points that symmetry leaves distinct, and misses further points near the edges by about 1 meV. The crystal's lattice planes lie up to 11.5 Å apart, so each k-point near a band edge was put on a line of 16 across the zone, at right angles to those planes. As a check, the sums were repeated with lines of half as many, and with a Fourier series that is smoother from one line to the next, each time with other random shifts. That changes the given tables of Seebeck coefficients and conductivities by 4% or less, with a coefficient's size taken as at least 86 μV/K and at most 500."]}, "run_times": {"this_property": ["r²SCAN+SOC single point with band energies, 6 runs (28 atoms, 24 k-points): from 67 s (bands at 30 k-points) to 6.2 min (bands at 111 k-points) on 16 vCPUs, summing to 21 min.", "BoltzTraP2, band interpolation and Boltzmann transport, 3 runs (28 atoms, 35 bands): from 33 s (229 irreducible k-points) to 41 s (423 irreducible k-points) on 4 vCPUs (AMD EPYC), summing to 1.9 min.", "BoltzTraP2, band interpolation and search for valleys (28 atoms, 35 bands, 98 irreducible k-points): 2 s on 4 vCPUs (Intel Xeon).", "Together these used 5.8 vCPU-hours."]}}